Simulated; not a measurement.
{"formula": "Li4InAsO6", "space_group": "C2", "property": "relaxed structure and formation energy", "method": {"name": "r²SCAN", "program": "dft", "known_error": "On oxides and halides in our tests, it missed measured formation enthalpies by 0.07 eV per atom and volumes by 1% on average. Its competing phases and elements may have used any of our builds. Put on one zero, their energies agreed within 0.13 meV per atom in nine of ten, but about one magnetic run in fifty ended in another state."}, "notes": ["A learned potential took the relaxation's first steps, and DFT finished it. No distortion of lower symmetry was looked for, except any that an order of spins or orbitals brings, so the crystal may be unstable against one.", "The hull is built from a list of measured and predicted phases of these elements, in the same method. Most of those were relaxed by a learned potential and then loosely by DFT, which in a few left the potential's cell as it was.", "A label such as Li1 counts that element's sites, in the structure's order.", "The formation energy is relative to bcc Li, tetragonal In, black As (not its usual form) and O₂ molecules.", "Our list of phases has no other structure of this formula, so none was compared.", "The gap in r²SCAN is typically 20 to 30% too narrow, by our tests."], "values": {"formation_energy_eV_per_atom": -1.952, "energy_above_hull_meV_per_atom": 89, "cohesive_energy_eV_per_atom": 4.34, "band_gap_eV": 3.8, "gap_is_direct": false, "least_direct_gap_eV": 4.02, "density_g_per_cm3": 4.62, "volume_Å3_per_atom": 9.4, "magnetic_order": "none", "dimensions_of_bonding": 3, "is_polar": true, "nearest_neighbours_Å": {"As–O": 1.85, "Li–O": 1.97, "In–O": 2.15}, "neighbours": {"Li1 and Li2": "6 O (4 at 1.97 to 2.05 and 2 at 2.47 to 2.57 Å) [LiO₆ octahedron, uneven bonds, angles 79 to 100°]", "Li3 and Li4": "6 O at 2.04 to 2.33 Å [LiO₆ octahedron, uneven bonds, angles 75 to 108°]", "In": "6 O (4 at 2.15 and 2 at 2.16 Å) [InO₆ octahedron, angles 76 to 98°]", "As": "6 O (2 at 1.85, 2 at 1.86 and 2 at 1.87 Å) [AsO₆ octahedron]", "O1 and O3": "1 As at 1.86 to 1.87 Å, 4 Li (3 at 2.04 to 2.18 and 1 at 2.47 to 2.57 Å) and 1 In at 2.15 to 2.16 Å", "O2": "1 As at 1.85 Å, 4 Li at 1.97 to 2.33 Å and 1 In at 2.15 Å"}, "shortest_distances_of_other_pairs_Å": {"Li–Li": 2.66, "Li–As": 2.84, "Li–In": 2.98}, "lowest_mixture_of_other_formulas": [{"formula": "Li3AsO4", "space_group": "Pmn2_1", "share_of_atoms": 0.667, "formation_energy_eV_per_atom": -2.087, "structure_is_from": "the Materials Project"}, {"formula": "LiInO2", "space_group": "I4_1/amd", "share_of_atoms": 0.333, "formation_energy_eV_per_atom": -1.95, "structure_is_from": "the Materials Project"}], "energy_above_that_mixture_meV_per_atom": 89}, "structure": {"cell": {"a": 5.172, "b": 9.079, "c": 5.083, "beta": 109.05}, "sites": [["Li", "2a", 0, 0, 0], ["Li", "2a", 0, 0.2927, 0], ["Li", "2a", 0, 0.6666, 0], ["Li", "2b", 0, 0.819, 0.5], ["In", "2b", 0, 0.4836, 0.5], ["As", "2b", 0, 0.152, 0.5], ["O", "4c", 0.218, 0.0094, 0.729], ["O", "4c", 0.2222, 0.1524, 0.2791], ["O", "4c", 0.2166, 0.2977, 0.7289]], "relaxed_in": "r²SCAN", "before_relaxation": {"source": "a calculated one from the Open Quantum Materials Database", "space_group": "C2", "cell": {"a": 5.192, "b": 9.064, "c": 5.094, "beta": 109.53}, "sites": [["Li", "2a", 0, 0, 0], ["Li", "2a", 0, 0.3021, 0], ["Li", "2a", 0, 0.6688, 0], ["Li", "2b", 0, 0.8246, 0.5], ["In", "2b", 0, 0.4894, 0.5], ["As", "2b", 0, 0.157, 0.5], ["O", "4c", 0.2206, 0.0122, 0.7335], ["O", "4c", 0.2221, 0.1589, 0.2772], ["O", "4c", 0.222, 0.3041, 0.7336]]}}, "notes_on_the_results": {"notes": ["Through their 6 O, Li1 to Li3 each share edges with 8 Li, 2 In and 2 As, and corners with 2 Li (Li–O–Li 167 to 170°), 2 In and 2 As. Through its 6 O, Li4 shares edges with 6 Li, 3 In and 3 As, and corners with 6 Li (Li–O–Li 167 to 170°). Through its 6 O, In shares edges with 9 Li and 3 As, and corners with 6 Li. Through its 6 O, As shares edges with 9 Li and 3 In, and corners with 6 Li.", "No moments survive from a start with parallel spins.", "The band gap is indirect, from a point near k = (0.44, 0, −0.58) to Γ. The least direct gap lies at Γ. Here k is in the reciprocal axes of the conventional cell."]}, "run_times": {"relaxation_and_ground_state": ["The learned potential PET-MAD, first guess at the structure, which DFT may not use (12 atoms): 12 s on 4 vCPUs (Intel Xeon).", "r²SCAN single point, 2 runs (12 atoms): 14 s (100 k-points, spin-polarised) and 42 s (392 k-points) on 4 vCPUs (Intel Xeon).", "r²SCAN relaxation (12 atoms, 100 k-points, 6 steps): 27 s on 4 vCPUs (Intel Xeon).", "r²SCAN single point with band energies (12 atoms, 100 k-points, bands at 151 k-points): 6 s on 16 vCPUs (AMD EPYC).", "r²SCAN single point with band energies (12 atoms, 100 k-points, bands at 20 k-points): 22 s on 4 vCPUs (Intel Xeon).", "Together these used 9.4 vCPU-minutes."]}}